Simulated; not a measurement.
{"material": "amorphous B₀.₉Pr₀.₁O₁.₅ on GaN", "family": "amorphous insulators on GaN and silicon carbide", "design": {"channel": "GaN", "host": "B", "guest": "Pr", "share": 0.1, "nitrogen": 0}, "what": "band alignment of amorphous B₀.₉Pr₀.₁O₁.₅ on GaN(0001)", "method": "The line-up is the mean of 10 stacks in r²SCAN, and the insulator's edges are the median of 6 vibrating cells in dielectric-dependent PBE0. All were quenched with the learned potential PET-MAD. The channel's edges are HSE06's, with spin–orbit coupling. The code is our DFT code, but for the channel's lattice and spin–orbit shift and the permittivity, which are VASP's. The interfaces are abrupt, with no interlayer. A stack has a gap if r²SCAN gives it over 0.3 eV at its one k-point. The others are averaged in, and the barriers are unsound if they are the majority. The optical permittivity is from r²SCAN in VASP.", "check_against_measurements": {"summary": "Barriers for holes were compared with 18 photoemission values from three groups, mostly of simple oxides on GaN. A change of insulator within one group's values was 0.63 eV off, against 1.03 eV for predicting no change, but among the metal oxides alone it was hardly better than predicting no change. Barriers for electrons failed the same check (1.6 eV off, no better than no change), and oxynitrides, the interface's own dipole and the other properties are unchecked.", "properties": {"barrier for holes": {"bar": "missed, with an error in a change of 0.63 eV, where 0.5 was allowed and predicting no change gives 1.03", "least_change_taken_as_resolved": "0.65 eV"}}, "failed": {"barrier for electrons": "an error in a change of 1.63 eV, against a bar of 0.50 and 1.60 for predicting no change"}}, "known_limit": "Against 12 measured cases on GaN and SiC, ten of this method's conduction edges were within about 0.8 eV, as often high as low. MgO's was about 3 eV too low, and that of an oxide of Al and Ti 1.5 eV too high. So a change in the barrier for electrons between insulators was no better than predicting none. Where our DFT code holds a lanthanide's 4f shell in the core, it uses pslibrary's PAW files with an added f projector. That projector was set by agreement with VASP, so a repeat in VASP isn't wholly independent.", "caveats": ["The learned potential treated Pr as La. DFT has Pr with its 4f shell in the core, so the edges leave out any 4f levels.", "By our own rule, a cell is partly crystallised if its cations' strongest Bragg peak is over half a perfect crystal's. Glassy ones have 0.15 to 0.4 of it, and some lie between.", "The hybrid's gaps of these glasses can miss those of real films by about 2 eV either way. Silica's is 9.9 eV against a measured 8.9 (Afanas'ev and Stesmans, 2000), and MgO's barriers on GaN are 2.3 eV for holes and 0.1 for electrons, against a measured 1.2 and 2.8 (Supardan and colleagues, 2019)."], "percent_of_stacks_with_a_gap": 100.0, "channel_gap_ev": 3.154, "values": {"electron_barrier_ev": 4.307, "hole_barrier_ev": 1.628, "insulator_gap_ev": 9.089, "density_g_cm3": 2.251, "optical_permittivity": 2.21}, "standard_errors_of_sampling": {"electron_barrier_ev": 0.222, "hole_barrier_ev": 0.216, "insulator_gap_ev": 0.095, "density_g_cm3": 0.041, "optical_permittivity": 0.022}, "partly_crystallised_but_counted_with_the_rest": {"stacks": "0 of 10", "cells_of_the_glass": "0 of 6"}, "definitions": "The barrier for holes is the channel's valence edge less the insulator's, and that for electrons is the insulator's conduction edge less the channel's. By our own rule, the glass's valence edge passes over one filled level for every 20 anions, which in oxides usually puts it 0.2 to 0.7 eV under the highest, and with nitrogen can put it further. Its conduction edge passes over up to as many empty levels that are spread over fewer than ten atoms.", "run_times": ["r²SCAN and HSE06 on the channel's crystal in our DFT code (4 atoms): 11 s on 16 vCPUs (Intel Xeon).", "melt, quench and vibrations of the glass with PET-MAD, 6 runs (125 atoms): 2,729 to 3,702 s each on 4 vCPUs (AMD EPYC).", "r²SCAN relaxation of the glass in our DFT code, 6 runs (125 atoms): 337 to 1,354 s each on 16 vCPUs (Intel Xeon).", "levels of the glass in our DFT code, once with HSE06 and twice with dielectric-dependent PBE0, 6 runs (125 atoms): 328 to 942 s each on 16 vCPUs (Intel Xeon).", "melt and quench of the insulator on the channel with PET-MAD, 10 runs (307 atoms): 874 to 2,074 s each on 16 vCPUs (AMD EPYC, Intel Xeon).", "r²SCAN relaxation of the stack in our DFT code, 10 runs (397 atoms): 694 to 1,571 s each on 16 vCPUs (Intel Xeon)."]}